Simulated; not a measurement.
{"formula": "Sr2NdTaO6", "space_group": "P2_1/c", "property": "effective masses", "method": {"name": "r²SCAN without spin–orbit coupling or phonons, as the bare bands' conductivity masses, averaged over each edge's carriers at 300 K", "program": "Our DFT code and BoltzTraP2 26.3.1"}, "notes": ["A carrier's mass is the harmonic mean over directions.", "The distance to the next band is the least at one k-point, among the states within 0.1 eV of the edge.", "Spin–orbit coupling on its heavy atoms can change the masses markedly.", "Real 4f levels, which are left out, can lie within the gap, and then take the place of a band edge.", "Coordinates of k are in the reciprocal axes of the conventional cell.", "The remaining notes are on the crystal's structure and ground state.", "Nd is calculated as trivalent, with its 4f electrons held in the core, so their moment and levels are left out. Its PAW file is pslibrary's, regenerated with an added f projector that was set by agreement with VASP.", "The gap in r²SCAN is usually too narrow, but the 4f levels that are left out, above all Pr's and Tb's, can really lie inside a wide gap, and make the real one narrower still.", "The ground state's values with spin–orbit coupling are our DFT code's without it, plus the changes that VASP finds in r²SCAN, since our DFT code can't add it with our PAW files that hold 4f electrons in the core."], "caution": "Some of these results are doubtful; see the notes after them.", "values": {"electron_mass_mₑ": 0.82, "electron_masses_by_direction_mₑ": {"along b": 0.71, "at 11° from [10−1]": 0.88, "at 24° from [101]": 0.92}, "electron_density_of_states_mass_mₑ": 0.78, "effective_density_of_conduction_states_at_300_K_per_cm3": 1.7e+19, "conduction_bottom_at": "Γ", "distance_to_the_next_conduction_band_eV": 0.1, "hole_mass_mₑ": 5.7, "hole_masses_by_direction_mₑ": {"at 26° from [101]": 4.8, "along b": 5.5, "at 9° from [10−1]": 7.2}, "hole_density_of_states_mass_mₑ": 12, "effective_density_of_valence_states_at_300_K_per_cm3": 1.1e+21, "valence_top_at": "near k = (0.04, 0.4, −0.41)", "distance_to_the_next_valence_band_eV": 0.0}, "structure": {"cell": {"a": 5.871, "b": 6.015, "c": 10.203, "beta": 124.82}, "sites": [["Sr", "4e", 0.2604, 0.0443, 0.7487], ["Nd", "2a", 0, 0, 0], ["Ta", "2d", 0.5, 0, 0.5], ["O", "4e", 0.1772, 0.0352, 0.2722], ["O", "4e", 0.2735, 0.6863, 0.0469], ["O", "4e", 0.3732, 0.2729, 0.555]], "relaxed_in": "r²SCAN", "starting_structure": "a measured one from the Crystallography Open Database"}, "ground_state": {"method": "r²SCAN", "program": "our DFT code", "energy_above_hull_meV_per_atom": 0, "magnetic_order_without_4f_moments": "none"}, "notes_on_the_results": {"on_the_method": {"known_error": "We have no test on bands as narrow as its holes', whose masses depend strongly on the functional, and whose real carriers often hop as small polarons."}}, "run_times": {"this_property": ["Our DFT code, r²SCAN single point with band energies, 5 runs (20 atoms, 36 k-points): from 10 s (bands at 63 k-points) to 19 s (bands at 258 k-points) on 16 vCPUs (AMD EPYC), summing to 75 s.", "Our DFT code, r²SCAN single point with band energies, 2 runs (20 atoms, 36 k-points): 15 s (bands at 1 k-point) and 17 s (bands at 17 k-points) on 4 vCPUs (AMD EPYC).", "BoltzTraP2, band interpolation and Boltzmann transport (20 atoms, 14 bands, 583 irreducible k-points): 32 s on 4 vCPUs (AMD EPYC).", "Together these used 24 vCPU-minutes."]}}